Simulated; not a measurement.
{"formula": "Ca3Au14Bi", "space_group": "P3m1", "property": "relaxed structure and formation energy", "method": {"name": "r²SCAN", "program": "dft", "known_error": "On alloys and other crystals with few anions or none in our tests, it missed measured formation enthalpies by 0.05 eV per atom and volumes by 1.5% on average. Its competing phases and elements may have used any of our builds. Put on one zero, their energies agreed within 0.13 meV per atom in nine of ten, but about one magnetic run in fifty ended in another state."}, "notes": ["A learned potential took the relaxation's first steps, and DFT finished it. No distortion of lower symmetry was looked for, except any that an order of spins or orbitals brings, so the crystal may be unstable against one.", "The values with spin–orbit coupling rest on a further run, with no atom moved. All the others leave it out.", "The hull is built from a list of measured and predicted phases of these elements, in the same method. Most of those were relaxed by a learned potential and then loosely by DFT, which in a few left the potential's cell as it was.", "In our tests the cohesive energies of 22 transition metals missed by 0.4 eV per atom on average, and a compound carries its elements' errors in proportion.", "Without spin–orbit coupling, which lowers free atoms of Tl, Pb, Bi and Po, the cohesive energy is too high.", "The states at the Fermi level are averaged over about 0.1 eV.", "A label such as Ca1 counts that element's sites, in the structure's order.", "The formation energy is relative to fcc Ca, fcc Au and rhombohedral Bi.", "Our list of phases has no other structure of this formula, so none was compared.", "The relaxed crystal is itself among the listed phases, one from the Materials Project."], "values": {"formation_energy_eV_per_atom": -0.434, "energy_above_hull_meV_per_atom": 7, "cohesive_energy_eV_per_atom": 3.57, "band_gap_eV": 0.0, "states_at_fermi_level_per_eV_per_atom": 0.26, "unenhanced_sommerfeld_coefficient_mJ_per_K2_per_mol_of_atoms": 0.61, "density_g_per_cm3": 14.05, "volume_Å3_per_atom": 20.26, "magnetic_order": "none", "formation_energy_with_spin_orbit_eV_per_atom": -0.432, "band_gap_with_spin_orbit_eV": 0.0, "states_at_fermi_level_with_spin_orbit_per_eV_per_atom": 0.27, "dimensions_of_bonding": 3, "is_polar": true, "nearest_neighbours_Å": {"Au–Au": 2.75, "Ca–Au": 3.2, "Au–Bi": 3.26}, "neighbours": {"Ca1": "13 Au at 3.21 to 3.49 Å and 3 Bi at 3.48 Å", "Ca2": "16 Au at 3.22 to 3.40 Å", "Ca3": "15 Au at 3.20 to 3.37 Å and 1 Bi at 3.48 Å", "Au1 and Au3": "12 Au at 3.18 to 3.27 Å and 4 Ca at 3.37 to 3.40 Å", "Au2, Au5 and Au8": "9 Au (6 at 2.75 to 2.78 and 3 at 3.18 to 3.25 Å) and 3 Ca at 3.20 to 3.24 Å [icosahedron]", "Au4": "6 Au (3 at 2.83 and 3 at 2.87 Å), 3 Bi at 3.26 Å and 3 Ca at 3.27 Å [icosahedron]", "Au6": "7 Au (6 at 2.76 to 2.87 and 1 at 3.24 Å), 2 Bi at 3.26 Å and 3 Ca (2 at 3.28 and 1 at 3.49 Å) [icosahedron]", "Au7": "8 Au (6 at 2.75 to 2.83 and 2 at 3.27 Å), 3 Ca (2 at 3.21 and 1 at 3.22 Å) and 1 Bi at 3.41 Å [icosahedron]", "Bi": "12 Au (9 at 3.26 and 3 at 3.41 Å) and 4 Ca at 3.48 Å"}, "lowest_mixture_of_other_formulas": [{"formula": "CaAu6", "space_group": "C2/c", "share_of_atoms": 0.856, "formation_energy_eV_per_atom": -0.388, "structure_is_from": "OQMD"}, {"formula": "CaAuBi", "space_group": "F-43m", "share_of_atoms": 0.133, "formation_energy_eV_per_atom": -0.813, "structure_is_from": "the Materials Project"}, {"formula": "Bi", "share_of_atoms": 0.011}], "energy_above_that_mixture_meV_per_atom": 7}, "structure": {"cell": {"a": 5.535, "c": 13.747}, "sites": [["Ca", "1a", 0, 0, 0], ["Ca", "1b", "1/3", "2/3", 0.3224], ["Ca", "1c", "2/3", "1/3", 0.6468], ["Au", "1a", 0, 0, 0.2451], ["Au", "1a", 0, 0, 0.6098], ["Au", "1b", "1/3", "2/3", 0.5696], ["Au", "1b", "1/3", "2/3", 0.9485], ["Au", "1c", "2/3", "1/3", 0.2815], ["Au", "3d", 0.1673, 0.8327, 0.7748], ["Au", "3d", 0.4995, 0.5005, 0.1187], ["Au", "3d", 0.8339, 0.1661, 0.4455], ["Bi", "1c", "2/3", "1/3", 0.8998]], "relaxed_in": "r²SCAN", "before_relaxation": {"source": "a calculated one from the Materials Project", "space_group": "P3m1", "cell": {"a": 5.533, "c": 13.784}, "sites": [["Ca", "1a", 0, 0, 0], ["Ca", "1b", "1/3", "2/3", 0.3228], ["Ca", "1c", "2/3", "1/3", 0.6482], ["Au", "1a", 0, 0, 0.2451], ["Au", "1a", 0, 0, 0.6108], ["Au", "1b", "1/3", "2/3", 0.5687], ["Au", "1b", "1/3", "2/3", 0.9495], ["Au", "1c", "2/3", "1/3", 0.2824], ["Au", "3d", 0.1672, 0.8328, 0.776], ["Au", "3d", 0.4996, 0.5004, 0.1195], ["Au", "3d", 0.8339, 0.1661, 0.4465], ["Bi", "1c", "2/3", "1/3", 0.9009]]}}, "notes_on_the_results": {"notes": ["No lower state came from starting with parallel spins."]}, "run_times": {"relaxation_and_ground_state": ["The learned potential PET-MAD, first guess at the structure, which DFT may not use (18 atoms): 13 s on 4 vCPUs (Intel Xeon).", "r²SCAN single point, 3 runs (18 atoms): from 8 s (36 k-points, spin-polarised) to 46 s (144 k-points, spin-polarised, light settings) on 16 vCPUs, summing to 75 s.", "r²SCAN single point (18 atoms, 144 k-points, spin-polarised, light settings): 3 s on one H100 GPU.", "r²SCAN single point (18 atoms, 144 k-points, light settings): 31 s on 4 vCPUs (Intel Xeon 6975P-C).", "r²SCAN relaxation (18 atoms, 144 k-points, 5 steps): 78 s on 4 vCPUs (Intel Xeon).", "r²SCAN single point with band energies (18 atoms, 144 k-points, bands at 69 k-points): 3.2 min on 4 vCPUs (AMD EPYC 7R32).", "r²SCAN single point with density of states (18 atoms, 81 k-points, 648-point k-mesh for the density of states): 25 s on 16 vCPUs (AMD EPYC).", "r²SCAN+SOC single point with density of states (18 atoms, 81 k-points, 648-point k-mesh for the density of states): 74 s on 16 vCPUs (AMD EPYC).", "Together these used 68 vCPU-minutes and 3 s of an H100."]}}